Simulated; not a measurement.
{"formula": "Ag2PdO2", "space_group": "Immm", "property": "quasiparticle band gap", "method": {"name": "G₀W₀ from HSE06, without phonons or spin–orbit coupling, but for the values that name the coupling", "program": "dft", "known_error": "In our tests on six compounds of Fe, Ni or Ru without moments, G₀W₀ from HSE06 was always wider than the measured gap, by 0.1 to 0.9 eV."}, "notes": ["For the gap with spin–orbit coupling, each band edge is moved as the coupling moves it in r²SCAN.", "The DFT code gives the quasiparticle levels, and our own scripts extrapolate them in plane waves and k-points and interpolate them onto a denser mesh of k-points.", "Coordinates of k are in the reciprocal axes of the conventional cell."], "structure": {"cell": {"a": 3.01, "b": 4.554, "c": 9.938}, "sites": [["Ag", "4i", 0, 0, 0.3576], ["Pd", "2a", 0, 0, 0], ["O", "4j", 0.5, 0, 0.1392]], "relaxed_in": "r²SCAN", "starting_structure": "a measured one from the Crystallography Open Database"}, "values": {"band_gap_eV": 1.32, "gap_type": "indirect", "valence_top_at": "zone-boundary point k = (0.5, 0.5, 0.5)", "conduction_bottom_at": "Γ", "least_direct_gap_eV": 2.29, "least_direct_gap_at": "Γ", "numerical_error_eV": 0.06, "quasiparticle_weight_at_valence_top": 0.76, "quasiparticle_weight_at_conduction_bottom": 0.8, "gap_between_the_same_states_in_HSE06_eV": 1.11, "gap_between_the_same_states_with_bare_exchange_eV": 7.8, "band_gap_with_spin_orbit_eV": 1.31, "least_direct_gap_with_spin_orbit_eV": 2.3}, "ground_state": {"method": "r²SCAN", "program": "dft", "energy_above_hull_meV_per_atom": 33, "band_gap_eV": 0.26, "magnetic_order": "none"}, "notes_on_the_results": {"notes": ["On 243 k-points, with the screening and the empty bands cut off at 100 eV, G₀W₀'s gap is an unconverged 1.03 eV. Extrapolating the mesh, from 135 and 243 points, changes that by 0.00 eV. Extrapolating the basis, by runs with harder PAW files and cutoffs of up to 400 eV on a coarser mesh, and by a remainder that is fitted to higher cutoffs in small cells, changes it by +0.29 eV. An edge lies between the mesh's points, where the correction is interpolated. The numerical error is about ±0.06 eV, mostly from the basis.", "Spin–orbit coupling changes r²SCAN's gap by under 0.02 eV."]}, "run_times": {"this_property": ["G₀W₀@HSE06 quasiparticle energies with their ground state, 5 runs (5 atoms): from 9 s (9 k-points, 362 bands, 165 eV screening cutoff) to 22 s (243 k-points, 189 bands, 100 eV screening cutoff) on 16 vCPUs (AMD EPYC), summing to 80 s.", "G₀W₀@HSE06 quasiparticle energies with their ground state (5 atoms, 9 k-points, 189 bands, 100 eV screening cutoff): 9 s on 4 vCPUs (AMD EPYC).", "r²SCAN single point with band energies (5 atoms, 320 k-points, bands at 69 k-points): 6 s on 4 vCPUs (AMD EPYC).", "r²SCAN+SOC single point with band energies (5 atoms, 240 k-points, with a search for the band edges over many further k-points): 10 s on 16 vCPUs (AMD EPYC).", "Together these used 25 vCPU-minutes."]}}